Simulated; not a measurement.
{"formula": "Ba3HfTi2O9", "space_group": "P-3m1", "property": "band gap under pressure", "method": {"name": "r²SCAN, from cells of slightly less and more volume with the shape and atoms relaxed, at 0 K", "program": "dft", "known_error": "In our tests of r²SCAN on nine mostly stiff crystals without moments, the gap's dE/d ln V was on average 1.0 eV from the measured one and its dE/dP 7 meV per GPa, though a soft crystal's error per GPa can be many times that."}, "notes": ["The slopes leave out spin–orbit coupling, which can change them.", "The remaining notes are on the crystal's structure and ground state.", "The gap in r²SCAN is typically 20 to 30% too narrow, by our tests."], "values": {"gap_slope_with_pressure_meV_per_GPa": 16.8, "gap_slope_with_log_volume_eV": -2.97, "least_direct_gap_slope_with_log_volume_eV": -1.97, "hydrostatic_bulk_modulus_GPa": 176}, "structure": {"cell": {"a": 5.73, "c": 7.025}, "sites": [["Ba", "1a", 0, 0, 0], ["Ba", "2d", "1/3", "2/3", 0.3279], ["Hf", "1b", 0, 0, 0.5], ["Ti", "2d", "1/3", "2/3", 0.8366], ["O", "3e", 0.5, 0, 0], ["O", "6i", 0.1712, 0.8288, 0.6729]], "relaxed_in": "r²SCAN", "starting_structure": "a calculated one from the Alexandria database"}, "ground_state": {"method": "r²SCAN", "program": "dft", "energy_above_hull_meV_per_atom": 8, "band_gap_eV": 2.59, "band_gap_with_spin_orbit_eV": 2.57, "magnetic_order": "none"}, "notes_on_the_results": {"notes": ["With 2% less and more volume (steps of 0.02 in ln V), and the shape and atoms relaxed, the pressure changes by +3.69 and −3.37 GPa, which is a bulk modulus of 176 GPa. Each 1% of volume changes a by 0.33% and c by 0.34%.", "The r²SCAN gap changes by +59 meV when squeezed and by −60 meV when stretched, so dE/d ln V is −2.97 eV and dE/dP is 16.8 meV per GPa.", "The least direct gap changes by +38 meV when squeezed and by −41 meV when stretched, so its dE/d ln V is −1.97 eV and its dE/dP is 11.1 meV per GPa."]}, "run_times": {"this_property": ["r²SCAN relaxation in a fixed cell, 5 runs (15 atoms, 243 k-points): from 9 s (1 step) to 26 s (5 steps) on 16 vCPUs (AMD EPYC), summing to 73 s.", "r²SCAN single point with band energies, 3 runs (15 atoms, 4×4×4 k-mesh): from 14 s (bands at 36 k-points) to 42 s (bands at 51 k-points) on 4 vCPUs (AMD EPYC), summing to 95 s.", "Together these used 26 vCPU-minutes."]}}